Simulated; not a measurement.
{"formula": "Ag2CdP2S6", "space_group": "C2/c", "property": "one free layer's structure and bands, and the energy to peel it off the crystal", "method": {"name": "r²SCAN+rVV10, with HSE06 for the gap that is marked so", "program": "dft", "known_error": "In our tests its exfoliation energies lay within the wide scatter of measurements for three crystals and 35% under the one measurement for a fourth, the gaps of 11 monolayers were on average a fifth narrower than tunnelling spectra give on a substrate (which itself narrows them), and the ionisation energies of three dichalcogenides were within 0.15 eV of the usual values on a substrate, so that with the narrow gaps their affinities came out 0.4 to 0.6 eV too large, while wide-gap BN's ionisation energy was 1.5 eV too small. Those tests were all without HSE06."}, "notes": ["The layer's values leave out spin–orbit coupling.", "The layer was relaxed with about 14 Å of vacuum between its images, keeping its symmetry, and wasn't tested for distortions or unstable vibrations. Its cell is converged to about 0.3% by its stress, with any steps made between relaxations in fixed cells.", "The space group and the ground state are the bulk crystal's, as are the sizes of the errors in the later notes, though their warnings about the method hold for the layer too.", "The remaining notes are on the crystal's structure and ground state.", "r²SCAN+rVV10 puts Cu's and Ag's filled d levels too high, so such a compound's gap is typically 0.6 to 1.1 eV too narrow, and can close."], "caution": "Some of these results are doubtful; see the notes after them.", "structure": {"free_layer": {"layer_group_in_its_standard_setting": "p312", "cell": {"a": 6.387, "b": 6.387, "gamma": 120.0}, "columns": ["element", "x", "y", "height_Å"], "atoms": [["Ag", 0.0, 0.0, -1.45], ["Ag", 0.0, 0.0, 1.45], ["Cd", 0.6667, 0.3333, 0.0], ["P", 0.3333, 0.6667, -1.14], ["P", 0.3333, 0.6667, 1.14], ["S", 0.0103, 0.3884, -1.765], ["S", 0.3781, 0.9897, -1.765], ["S", 0.6116, 0.6219, -1.765], ["S", 0.0103, 0.6219, 1.765], ["S", 0.3781, 0.3884, 1.765], ["S", 0.6116, 0.9897, 1.765]], "relaxed_in": "r²SCAN+rVV10"}, "bulk_crystal": {"cell": {"a": 6.409, "b": 11.092, "c": 13.393, "beta": 98.34}, "sites": [["Ag", "8f", 0.0422, 0.0831, 0.3644], ["Cd", "4e", 0, 0.4209, 0.25], ["P", "8f", 0.0309, 0.2492, 0.8357], ["S", "8f", 0.068, 0.4106, 0.6161], ["S", "8f", 0.1373, 0.1108, 0.6152], ["S", "8f", 0.1539, 0.2729, 0.122]], "relaxed_in": "r²SCAN+rVV10", "starting_structure": "a calculated one from the Materials Cloud three-dimensional crystals database, as copied in the data set Massive Atomic Diversity"}}, "values": {"exfoliation_energy_meV_per_Å2": 19.6, "exfoliation_energy_meV_per_atom": 63, "layer_band_gap_eV": 2.48, "layer_gap_is_direct": true, "layer_valence_top_at": "Γ", "layer_conduction_bottom_at": "Γ", "layer_band_gap_hse06_eV": 3.15, "layer_ionisation_energy_eV": 6.34, "layer_electron_affinity_eV": 3.85, "layer_magnetic_order": "none", "layer_thickness_between_outermost_nuclei_Å": 3.53, "layer_strain_when_freed_percent": {"least": -0.4, "greatest": -0.3}, "layer_spacing_in_the_crystal_Å": 6.63, "shortest_contact_between_layers_Å": 3.34}, "ground_state": {"method": "r²SCAN+rVV10", "program": "dft", "energy_above_hull_meV_per_atom": 0, "magnetic_order": "none"}, "notes_on_the_results": {"notes": ["Where the edges lie is less sure than the gap, since other valleys may come close.", "In HSE06, by the DFT code, at the same positions and without spin–orbit coupling, the layer's gap is 3.15 eV, direct or nearly so. The crystal's gap in HSE06 is 2.92 eV.", "The shortest contact between the crystal's layers is Ag–S, which may be partly a chemical bond, unlike those in the van der Waals crystals of our tests."]}, "run_times": {"this_property": ["r²SCAN+rVV10 single point, 3 runs: from 12 s to 18 s (both of those: 11 atoms, 16 k-points, cell with vacuum) on 4 vCPUs (AMD EPYC), summing to 44 s.", "r²SCAN+rVV10 single point, 8 runs (22 atoms, 32 k-points): 7 to 11 s each on 16 vCPUs (AMD EPYC), summing to 76 s.", "r²SCAN+rVV10 relaxation in a fixed cell, 4 runs (11 atoms, 16 k-points, cell with vacuum, 5 steps): 11 to 12 s each on 16 vCPUs (AMD EPYC), summing to 45 s.", "r²SCAN+rVV10 single point with band energies (11 atoms, 16 k-points, bands at 18 k-points, cell with vacuum): 24 s on 4 vCPUs (AMD EPYC).", "r²SCAN+rVV10 single point with band energies (11 atoms, 16 k-points, bands at 20 k-points, cell with vacuum): 12 s on 16 vCPUs (AMD EPYC).", "HSE06 single point with band energies (11 atoms, 32 k-points, bands at 2 k-points, cell with vacuum): 39 s on 32 vCPUs (AMD EPYC).", "HSE06 single point with band energies (22 atoms, 24 k-points, bands at 2 k-points): 35 s on 16 vCPUs (AMD EPYC).", "Together these used 70 vCPU-minutes."]}}